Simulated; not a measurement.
{"formula": "Ba4Mg(CN2)4F2", "space_group": "P2_1/c", "property": "band gap", "method": {"name": "HSE06, without phonons or spin–orbit coupling, but for the values that name the coupling", "program": "dft", "known_error": "In our tests on ten ionic halides to which it gave 4 to 6 eV, HSE06 was 1.1 to 2.6 eV narrower than the measured band gap."}, "notes": ["HSE06's band edges were sought on its k-mesh, at points where the ground state's bands lie at or near their edges, and where its own levels pointed to a narrower gap. So a place that symmetry doesn't fix is usually taken from those bands, and is only rough.", "Coordinates of k are in the reciprocal axes of the conventional cell."], "structure": {"cell": {"a": 8.393, "b": 8.571, "c": 8.431, "beta": 109.19}, "sites": [["Ba", "4e", 0.2571, 0.1731, 0.7578], ["Ba", "4e", 0.2884, 0.6673, 0.9124], ["Mg", "2a", 0, 0, 0], ["C", "4e", 0.0068, 0.6439, 0.1446], ["C", "4e", 0.4242, 0.0552, 0.1597], ["N", "4e", 0.0014, 0.0427, 0.2555], ["N", "4e", 0.0136, 0.7481, 0.0473], ["N", "4e", 0.2821, 0.0024, 0.0897], ["N", "4e", 0.4362, 0.6122, 0.2674], ["F", "4e", 0.3707, 0.1298, 0.4981]], "relaxed_in": "r²SCAN", "starting_structure": "a calculated one from the Materials Project"}, "values": {"band_gap_eV": 4.96, "gap_type": "indirect, but nearly direct", "valence_top_at": "Γ", "conduction_bottom_at": "near k = (0.23, 0, −0.12)", "least_direct_gap_eV": 4.98, "least_direct_gap_at": "Γ", "band_gap_with_spin_orbit_eV": 4.96}, "ground_state": {"method": "r²SCAN", "program": "dft", "energy_above_hull_meV_per_atom": 0, "band_gap_eV": 4.18, "magnetic_order": "none"}, "notes_on_the_results": {"notes": ["At their nearest, the two edges' k-points lie 0.18 Å⁻¹ apart.", "Spin–orbit coupling doesn't change the gap in r²SCAN on this structure, and so is taken not to change HSE06's."]}, "run_times": {"this_property": ["HSE06 single point with band energies (38 atoms, 12 k-points, bands at 1 k-point): 33 s on 16 vCPUs (AMD EPYC).", "r²SCAN+SOC single point with band energies (38 atoms, 3×3×3 k-mesh, with a search for the band edges over many further k-points): 54 s on 16 vCPUs (AMD EPYC).", "Together these used 23 vCPU-minutes.", "Of these, the runs added for a study of the band edges with spin–orbit coupling (methods run: r²SCAN+SOC) used 14 vCPU-minutes.", "A calculation may also rest on runs that weren't added for it."]}}